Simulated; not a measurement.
{"formula": "AuSn4", "space_group": "Ccce", "property": "formation and cohesive energy", "units": {"formation energy": "eV per atom", "cohesive energy": "eV per atom"}, "notes": ["These energies are for 0 K, without zero-point motion, and without spin–orbit coupling unless their method names it.", "The starting structure is a calculated one from the Materials Project, with 10 atoms in the primitive cell.", "A method without structure_from relaxed the crystal itself. Its time sums all of its runs on this crystal, with any search of magnetic orders. A method with structure_from starts from that ground state, whose runs its time leaves out, and so does one with relaxed_again_from, which then relaxes the crystal by its own method. Runs on elements and free atoms, which many crystals share, are mostly left out too. Machines differ, so like runs' times can differ severalfold. K-points are counted before symmetry."], "notes_on_several_methods": [{"methods": ["r²SCAN", "r²SCAN+D3", "r²SCAN+D4", "r²SCAN, corrected for spin–orbit coupling"], "note": "r²SCAN puts grey tin, the reference for Sn, too far below white tin, so a metal's formation energy can be about 0.1 eV too high for each Sn atom."}], "calculated": {"learned potentials": [{"method": "MACE-MPA-0 (a learned potential that was trained on PBE), at its own relaxed structure and not DFT's", "program": "UPET 0.3.1; MACE 0.3.16; ASE 3.30", "values": {"formation energy": -0.076}, "vCPU_hours": 0.28, "longest_run": "The learned potentials MACE-MPA-0, PET-MAD, PET-OMat and PET-OMATPES, relaxation in each (10 atoms): 31 s on 4 vCPUs (AMD EPYC)", "time_is_shared_with": ["PET-MAD", "PET-OMATPES", "PET-OMat"]}, {"method": "PET-MAD (a learned potential that was trained on r²SCAN), at its own relaxed structure and not DFT's", "program": "UPET 0.3.1; MACE 0.3.16; ASE 3.30", "values": {"formation energy": 0.031}, "vCPU_hours": 0.28, "longest_run": "The learned potentials MACE-MPA-0, PET-MAD, PET-OMat and PET-OMATPES, relaxation in each (10 atoms): 31 s on 4 vCPUs (AMD EPYC)", "time_is_shared_with": ["PET-OMATPES", "PET-OMat", "MACE-MPA-0"]}, {"method": "PET-OMat (a learned potential that was trained on PBE), at its own relaxed structure and not DFT's", "program": "UPET 0.3.1; MACE 0.3.16; ASE 3.30", "values": {"formation energy": -0.092}, "vCPU_hours": 0.28, "longest_run": "The learned potentials MACE-MPA-0, PET-MAD, PET-OMat and PET-OMATPES, relaxation in each (10 atoms): 31 s on 4 vCPUs (AMD EPYC)", "time_is_shared_with": ["PET-MAD", "PET-OMATPES", "MACE-MPA-0"]}, {"method": "PET-OMATPES (a learned potential that was trained on r²SCAN), at its own relaxed structure and not DFT's", "program": "UPET 0.3.1; MACE 0.3.16; ASE 3.30", "values": {"formation energy": 0.038}, "vCPU_hours": 0.28, "longest_run": "The learned potentials MACE-MPA-0, PET-MAD, PET-OMat and PET-OMATPES, relaxation in each (10 atoms): 31 s on 4 vCPUs (AMD EPYC)", "time_is_shared_with": ["PET-MAD", "PET-OMat", "MACE-MPA-0"]}], "the local density approximation": [{"method": "LDA", "program": "our DFT code", "notes": ["Its PAW files were made for PBE, and in tests two programs' LDA formation energies typically differed by 0.01 eV per atom, and by 0.02 in oxides."], "values": {"formation energy": -0.105}, "vCPU_hours": 0.33, "longest_run": "Our DFT code, LDA single point with band energies (10 atoms, 200 k-points, bands at 166 k-points): 38 s on 16 vCPUs (Intel Xeon)"}], "GGAs": [{"method": "AM05", "program": "VASP 6.6.1", "values": {"formation energy": -0.109}}, {"method": "BLYP", "program": "our DFT code", "values": {"formation energy": 0.055}, "vCPU_hours": 0.3, "longest_run": "Our DFT code, BLYP relaxation (10 atoms, 144 k-points, 7 steps): 29 s on 4 vCPUs (Intel Xeon)"}, {"method": "PBE", "program": "VASP 6.6.1", "values": {"formation energy": -0.071}}, {"method": "PBE", "program": "our DFT code", "values": {"formation energy": -0.073}, "vCPU_hours": 0.24, "longest_run": "Our DFT code, PBE single point (10 atoms, 128 k-points, spin-polarised, light settings): 26 s on 4 vCPUs (Intel Xeon)"}, {"method": "PBEsol", "program": "our DFT code", "values": {"formation energy": -0.106}, "vCPU_hours": 0.19, "longest_run": "Our DFT code, PBEsol single point (10 atoms, 360 k-points): 24 s on 4 vCPUs (Intel Xeon)"}, {"method": "PBEsol", "program": "VASP 6.6.1", "values": {"formation energy": -0.101}}, {"method": "revPBE", "program": "our DFT code", "values": {"formation energy": -0.049}, "vCPU_hours": 0.23, "longest_run": "Our DFT code, revPBE relaxation (10 atoms, 144 k-points, 6 steps): 39 s on 4 vCPUs (Intel Xeon)"}, {"method": "RPBE", "program": "our DFT code", "values": {"formation energy": -0.04}, "vCPU_hours": 0.2, "longest_run": "Our DFT code, RPBE single point (10 atoms, 320 k-points): 24 s on 4 vCPUs (Intel Xeon)"}], "GGAs with dispersion forces": [{"method": "BEEF-vdW", "program": "VASP 6.6.1", "values": {"formation energy": -0.032}}, {"method": "optB86b-vdW", "program": "VASP 6.6.1", "values": {"formation energy": -0.089}}, {"method": "optB88-vdW", "program": "VASP 6.6.1", "values": {"formation energy": -0.07}}, {"method": "PBE+D3", "program": "our DFT code", "values": {"formation energy": -0.09}, "vCPU_hours": 0.17, "longest_run": "Our DFT code, PBE+D3 single point (10 atoms, 360 k-points): 22 s on 4 vCPUs (Intel Xeon)"}, {"method": "rev-vdW-DF2", "program": "VASP 6.6.1", "values": {"formation energy": -0.097}}, {"method": "revPBE+D3", "program": "our DFT code", "values": {"formation energy": -0.073}, "vCPU_hours": 0.2, "longest_run": "Our DFT code, revPBE+D3 relaxation (10 atoms, 144 k-points, 6 steps): 39 s on 4 vCPUs (Intel Xeon)"}, {"method": "rVV10", "program": "VASP 6.6.1", "values": {"formation energy": -0.067}}, {"method": "vdW-DF-cx", "program": "VASP 6.6.1", "values": {"formation energy": -0.089}}, {"method": "vdW-DF2", "program": "VASP 6.6.1", "values": {"formation energy": 0.023}}, {"method": "vdW-DF3-opt2", "program": "VASP 6.6.1", "values": {"formation energy": -0.09}}, {"method": "BEEF-vdW, with its ensemble's spread", "program": "VASP 6.6.1", "relaxed_again_from": "r²SCAN", "uncertainty_of_the_calculation": {"formation energy": 0.09}, "values": {"formation energy": -0.032}}], "meta-GGAs": [{"method": "LAK", "program": "VASP 6.6.1", "values": {"formation energy": 0.193}}, {"method": "MS2", "program": "VASP 6.6.1", "values": {"formation energy": -0.097}}, {"method": "OFR2", "program": "VASP 6.6.1", "notes": ["In our tests this functional took one or more elements, which it isn't run on, to energies that seem too low by over 0.1 eV per atom. A compound could do the same."], "values": {"formation energy": -0.035}}, {"method": "r²SCAN", "program": "our DFT code", "values": {"formation energy": 0.027, "cohesive energy": 3.27}, "vCPU_hours": 0.26, "longest_run": "Our DFT code, r²SCAN single point (10 atoms, 360 k-points): 23 s on 4 vCPUs (AMD EPYC)"}, {"method": "r²SCAN", "program": "VASP 6.6.1", "values": {"formation energy": 0.027, "cohesive energy": 3.23}}, {"method": "r²SCAN", "program": "ABINIT 10.8.3", "values": {"formation energy": 0.029}}, {"method": "r²SCAN+D3", "program": "our DFT code", "values": {"formation energy": 0.003}, "vCPU_hours": 0.21, "longest_run": "Our DFT code, r²SCAN+D3 single point (10 atoms, 360 k-points): 25 s on 4 vCPUs (Intel Xeon)"}, {"method": "r²SCAN+D4", "program": "our DFT code", "values": {"formation energy": 0.01}, "vCPU_hours": 0.45, "longest_run": "Our DFT code, r²SCAN+D4 relaxation (10 atoms, 144 k-points, 6 steps): 59 s on 16 vCPUs (Intel Xeon)"}, {"method": "r²SCAN+rVV10", "program": "our DFT code", "values": {"formation energy": -0.009, "cohesive energy": 3.55}, "vCPU_hours": 0.55, "longest_run": "Our DFT code, r²SCAN+rVV10 single point with band energies (10 atoms, 180 k-points, bands at 166 k-points): 36 s on 16 vCPUs (Intel Xeon)"}, {"method": "SCAN", "program": "VASP 6.6.1", "values": {"formation energy": -0.031}}, {"method": "r²SCAN+rVV10, corrected for spin–orbit coupling", "program": "our DFT code", "structure_from": "r²SCAN+rVV10", "spin_orbit_shift_from": {"formation energy": "r²SCAN+rVV10+SOC in our DFT code", "cohesive energy": "r²SCAN+rVV10+SOC in our DFT code"}, "values": {"formation energy": -0.013}, "vCPU_hours": 0.25, "longest_run": "Our DFT code, r²SCAN+rVV10+SOC single point with density of states (10 atoms, 90 k-points, 720-point k-mesh for the density of states): 56 s on 16 vCPUs (Intel Xeon)"}, {"method": "r²SCAN, corrected for spin–orbit coupling", "program": "our DFT code", "structure_from": "r²SCAN", "spin_orbit_shift_from": {"formation energy": "r²SCAN+SOC in our DFT code", "cohesive energy": "r²SCAN+SOC in our DFT code"}, "values": {"formation energy": 0.023}, "vCPU_hours": 0.12, "longest_run": "Our DFT code, r²SCAN+SOC single point with density of states (10 atoms, 90 k-points, 720-point k-mesh for the density of states): 28 s on 16 vCPUs (AMD EPYC)"}], "hybrid functionals": [{"method": "B3LYP", "program": "our DFT code", "values": {"formation energy": 0.128}, "vCPU_hours": 2.4, "longest_run": "Our DFT code, B3LYP relaxation (10 atoms, 60 k-points, 6 steps): 8.2 min on 16 vCPUs (Intel Xeon)"}, {"method": "HSE06", "program": "our DFT code", "values": {"formation energy": -0.006}, "vCPU_hours": 2.8, "longest_run": "Our DFT code, HSE06 relaxation (10 atoms, 60 k-points, 4 steps): 9.3 min on 16 vCPUs (Intel Xeon)"}, {"method": "HSE06", "program": "VASP 6.6.1", "values": {"formation energy": -0.001}}, {"method": "HSE06+D3", "program": "our DFT code", "values": {"formation energy": -0.082}, "vCPU_hours": 1.9, "longest_run": "Our DFT code, HSE06+D3 relaxation (10 atoms, 60 k-points, 5 steps): 5.7 min on 16 vCPUs (Intel Xeon)"}, {"method": "HSEsol", "program": "our DFT code", "values": {"formation energy": -0.036}, "vCPU_hours": 3.5, "longest_run": "Our DFT code, HSEsol relaxation (10 atoms, 60 k-points, 5 steps): 12 min on 16 vCPUs (Intel Xeon)"}, {"method": "PBE0", "program": "our DFT code", "values": {"formation energy": 0.014}, "vCPU_hours": 3.4, "longest_run": "Our DFT code, PBE0 relaxation (10 atoms, 60 k-points, 6 steps): 12 min on 16 vCPUs (Intel Xeon)"}, {"method": "r²SCAN0", "program": "our DFT code", "values": {"formation energy": 0.091}, "vCPU_hours": 1.7, "longest_run": "Our DFT code, r²SCAN0 relaxation (10 atoms, 60 k-points, 5 steps): 5.6 min on 16 vCPUs (AMD EPYC)"}, {"method": "r²SCANh", "program": "our DFT code", "values": {"formation energy": 0.053}, "vCPU_hours": 1.5, "longest_run": "Our DFT code, r²SCANh relaxation (10 atoms, 60 k-points, 4 steps): 4.8 min on 16 vCPUs (Intel Xeon)"}, {"method": "HSE06, corrected for spin–orbit coupling", "program": "our DFT code", "structure_from": "HSE06", "spin_orbit_shift_from": {"formation energy": "r²SCAN+SOC in our DFT code"}, "values": {"formation energy": -0.011}, "vCPU_hours": 0.17, "longest_run": "Our DFT code, r²SCAN+SOC single point with density of states (10 atoms, 90 k-points, 720-point k-mesh for the density of states): 39 s on 16 vCPUs (Intel Xeon)"}], "the RPA": [{"method": "RPA", "program": "VASP 6.6.1", "structure_from": "r²SCAN", "qualified_as": {"formation energy": "from white Sn"}, "uncertainty_of_the_calculation": {"formation energy": 0.03, "cohesive energy": 0.08}, "notes": ["The RPA's orbitals, r²SCAN's and not PBEsol's, were chosen here partly because they matched measured energies and volumes slightly better, in tests that may have included this crystal."], "values": {"formation energy": -0.07, "cohesive energy": 3.35}}]}, "without_a_value": [{"methods": ["revTPSS in VASP"], "why": "Our set-up doesn't run it."}, {"methods": ["r²SCAN-L in VASP"], "why": "Our set-up doesn't run it."}, {"methods": ["AFQMC on cohesion, on r²SCAN in our DFT code"], "why": "Our set-up doesn't run it: As it's set up here, AFQMC walks closed shells at one k-point, so it takes only an insulator without moments, and this crystal isn't one."}, {"methods": ["diffusion Monte Carlo on cohesion, on r²SCAN in our DFT code"], "why": "Our set-up doesn't run it: As it's set up here, diffusion Monte Carlo takes only an insulator without moments, and this crystal isn't one."}]}